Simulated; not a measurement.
{"formula": "BaSn(BO3)2", "space_group": "R-3", "property": "electric field gradients and quadrupole couplings", "method": {"name": "r²SCAN", "program": "dft", "known_error": "In our tests on 74 crystals, 83 quadrupole couplings of various elements lay typically 10% from the measured ones, and within 25% four times in five, though small ones can be far off."}, "notes": ["The gradients are for atoms at rest. Vzz is the tensor's principal value of largest size. A coupling is the size of eQVzz/h, for the isotope's tabulated quadrupole moment Q (Stone, IAEA, INDC(NDS)-0833, 2021).", "Spin–orbit coupling is left out, which can move the gradients at and beside Sn. In our tests it moved some heavy elements' by next to nothing, and Bi's in Bi₂Se₃ by over half.", "The remaining notes are on the crystal's structure and ground state.", "The gap in r²SCAN is typically 20 to 30% too narrow, by our tests."], "caution": "Some of these results are doubtful; see the notes after them.", "structure": {"cell": {"a": 5.039, "c": 17.624}, "sites": [["Ba", "3a", 0, 0, 0], ["Sn", "3b", 0, 0, 0.5], ["B", "6c", 0, 0, 0.2315], ["O", "18f", 0.0335, 0.4337, 0.9021]], "relaxed_in": "r²SCAN", "starting_structure": "a calculated one, made by putting other elements into a structure from the Materials Project or the Crystallography Open Database and relaxing it with the learned potential PET-OMat"}, "values": {"sites": {"Ba": {"Vzz_1e21_V_per_m2": -8.52, "asymmetry": 0.0, "isotope": "137Ba", "quadrupole_coupling_size_MHz": 48.6, "highest_NQR_line_MHz": 24.3}, "Sn": {"Vzz_1e21_V_per_m2": 1.02, "asymmetry": 0.0}, "B": {"Vzz_1e21_V_per_m2": 2.74, "asymmetry": 0.0, "Vzz_axis": "along c", "isotope": "11B", "quadrupole_coupling_size_MHz": 2.69, "highest_NQR_line_MHz": 1.35}, "O": {"Vzz_1e21_V_per_m2": 7.9, "asymmetry": 0.96, "isotope": "17O", "quadrupole_coupling_size_MHz": 4.89, "highest_NQR_line_MHz": 1.3}}}, "ground_state": {"method": "r²SCAN", "program": "dft", "energy_above_hull_meV_per_atom": 0, "magnetic_order": "none"}, "notes_on_the_results": {"notes": ["By Löwdin's projections, B's p orbital along the axis of Vzz holds 0.52 electrons, and the two across it 0.64 each on average. These counts move charge from anions to cations, so they compare only between sites with like neighbours, and to about 0.03 electron. In our tests an imbalance of under 0.2 electron followed the gradient poorly.", "Where the asymmetry is near 1, Vzz's sign and axis say little."]}, "run_times": {"this_property": ["r²SCAN single point with electric field gradients (10 atoms, 320 k-points): 10 s on 4 vCPUs (Intel Xeon).", "r²SCAN single point (10 atoms, 320 k-points): 11 s on 4 vCPUs (AMD EPYC).", "Together these used 84 vCPU-seconds."]}}